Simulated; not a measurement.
{"formula": "NbSn3", "space_group": "Imm2", "property": "Bader charges", "method": {"name": "r²SCAN, with Bader's analysis of the density", "program": "our DFT code", "known_error": "In our tests on over 100 crystals, our DFT code's and VASP's mean charges of an element differed by 0.01 e in the median, and by about 0.3 e at most, in perchlorates, where our DFT code's match a calculation with all the electrons."}, "notes": ["A Bader charge is not an oxidation state: in a salt it's usually smaller, and in an alloy it also counts how the atoms share the space.", "Our own script averages the atoms' charges, and gives any maximum of the density on a bond between two like atoms of a non-metal or metalloid to those atoms.", "Electrons between the atoms, as in an electride, count as an atom's unless the density has a maximum there.", "The values leave out spin–orbit coupling.", "The remaining notes are on the crystal's structure and ground state.", "r²SCAN puts grey tin, the reference for Sn, about 0.1 eV per atom too far below white tin, the metal (against the real difference in Mehl et al., arXiv:2010.07168). So a metal's formation energy can be about 0.1 eV too high for each Sn atom, as our fit to measured intermetallics also finds, with a wide scatter. That changes its energy above the hull only where elemental Sn is a competing phase."], "values": {"mean_charges_e": {"Nb": 0.68, "Sn": -0.23}, "mean_basin_volumes_Å3": {"Nb": 18.2, "Sn": 25.2}}, "structure": {"cell": {"a": 3.177, "b": 8.684, "c": 6.791}, "sites": [["Nb", "2a", 0, 0, 0], ["Sn", "2b", 0, 0.5, 0.1521], ["Sn", "4d", 0, 0.313, 0.7854]], "relaxed_in": "r²SCAN", "starting_structure": "a calculated one from the Alexandria database"}, "ground_state": {"method": "r²SCAN", "program": "our DFT code", "energy_above_hull_meV_per_atom": 129, "magnetic_order": "none"}, "notes_on_the_results": {"notes": ["The remaining notes are on the crystal's structure and ground state.", "Another structure of this formula, one from Alexandria in space group Cmcm, lies 44 meV per atom below the crystal."]}, "run_times": {"this_property": ["Our DFT code, r²SCAN single point with Bader charges (4 atoms, 2,304 k-points): 76 s on 4 vCPUs (Intel Xeon)."]}}